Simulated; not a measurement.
{"formula": "Nd3Te4", "space_group": "I-43d", "property": "relaxed structure and ground state", "method": {"name": "rVV10", "program": "VASP 6.6.1", "in_general": "The crystal is relaxed with density functional theory in VASP, a plane-wave PAW code, using rVV10, a nonlocal van der Waals functional, with spin. DFT starts from a learned potential's guess (PET-MAD or PET-OMat) where that lies near the starting structure, and from the starting structure too where the guess goes far. A few collinear magnetic orders are tried wherever a moment survives, and the relaxation keeps the starting symmetry unless such an order lowers it. All this is at 0 K, for perfectly ordered crystals, without zero-point energy, spin–orbit coupling or a Hubbard U. VASP gives the energies, forces and stresses, and our own optimiser moves the atoms and the cell, with the stress corrected for the finite cutoff.", "caveats": ["Holding 4f in the core can leave false steps in formation energy against La and Lu, which keep it in the valence. We haven't measured them in rVV10. A frozen 4f shell overstates the lanthanides' contraction. In our r²SCAN tests against measured cells, insulators' volumes were typically 2% too large with Pr or Nd and 1 to 2% too small with Dy to Tm, against 0.5% too large with Y, La or Lu.", "Our PAW files hold the 4f electrons of Nd in the core, as those of a trivalent ion, so its 4f moments and levels are left out unless a method treats that shell by name."]}, "notes": ["Nd is calculated as trivalent, with its 4f electrons held in the core, so their moment and levels are left out.", "Holding 4f in the core can leave false steps in formation energy against La and Lu, which keep it in the valence. We haven't measured them in rVV10. A frozen 4f shell overstates the lanthanides' contraction. In our r²SCAN tests against measured cells, insulators' volumes were typically 2% too large with Pr or Nd and 1 to 2% too small with Dy to Tm, against 0.5% too large with Y, La or Lu."], "structure": {"cell": {"a": 9.648}, "sites": [["Nd", "12a", 0.375, 0, 0.25], ["Te", "16c", 0.0734, 0.0734, 0.0734]], "relaxed_in": "rVV10", "starting_structure": "a measured one from the Crystallography Open Database", "before_relaxation": {"space_group": "I-43d", "cell": {"a": 9.43}, "sites": [["Nd", "12a", 0.375, 0, 0.25], ["Te", "16c", 0.083, 0.083, 0.083]]}}, "values": {"volume_Å3_per_atom": 32.07, "density_g_per_cm3": 6.98, "formation_energy_eV_per_atom": -1.385, "band_gap_eV": 0.0, "magnetic_order_without_4f_moments": "none"}, "measured": ["Measured at an unlisted temperature: a = 9.430 Å (Inorganic Materials (USSR) 2, 1506, 1966; COD 1539507). The relaxed volume is 7.1% larger. In the measured cell, the relaxed fractional coordinates put every atom within 0.16 Å of its measured place."], "notes_on_the_results": {"notes": ["Relaxed Nd₃Te₄: space group I-43d, 14 atoms in the primitive cell, 32.07 Å³ per atom, 6.98 g/cm³", "Neighbours: Nd has 8 Te (4 at 3.24 and 4 at 3.45 Å). Te has 6 Nd (3 at 3.24 and 3 at 3.45 Å).", "Formation energy: −1.385 eV per atom, from double hcp Nd (space group P6_3/mmc) and trigonal Te (space group P3_121).", "Magnetism: no moments. No lower state came from starting with parallel spins. Nd's 4f moment is left out, since its 4f electrons are held in the core.", "Band gap (rVV10): none, so it is a metal. The density of states at the Fermi level, averaged over about 0.1 eV, is 0.79 per eV per atom."]}, "run_times": {"this_calculation": ["VASP, rVV10 single point, 4 runs (14 atoms): from 49 s (3×3×3 k-mesh, spin-polarised, light settings) to 1.7 min (5×5×5 k-mesh) on 16 vCPUs (Intel Xeon), summing to 4.7 min.", "The learned potential PET-OMat, finite-difference Hessian to precondition DFT's relaxation (14 atoms): 8 s on 4 vCPUs (Intel Xeon).", "VASP, rVV10 relaxation (14 atoms, 4×4×4 k-mesh, 3 steps): 2.8 min on 16 vCPUs (Intel Xeon).", "VASP, rVV10 single point with band energies (14 atoms, 5×5×5 k-mesh, bands at 32 k-points): 2.6 min on 16 vCPUs (Intel Xeon).", "Together these used 2.7 vCPU-hours."]}}